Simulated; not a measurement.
{"property": "hyperfine couplings of a paramagnetic defect, as ESR and ENDOR would see them", "host": "anatase TiO₂", "formula": "TiO2", "defect": "Y on a site of Ti next to Y on a site of Ti", "symbol": "Y_Ti–Y_Ti", "charge": -1, "spin_S": "1/2", "method": "Every coupling is calculated by DFT, and not measured, in the plane-wave PAW program VASP 6.6.1 (a patched build), with the tensors as in Szász, Hornos, Marsman and Gali (Phys. Rev. B 88, 075202). Each is under its method's name: the screened hybrid HSE06; DD-PBE0, an unscreened hybrid with a share of 1/ε∞ = 0.166 of exact exchange (with ε∞ from r²SCAN in our DFT code); the meta-GGA r²SCAN; or the GGA PBEsol. With less exact exchange a trapped carrier tends to spread further. The cell has 162 sites, on r²SCAN's lattice from our DFT code, with the Γ point alone, a cutoff of 400 eV and the PAW files O, Ti_sv and Y_sv. The starting structure and the spin came from an earlier search over sites, shapes and spins, in r²SCAN and HSE06 in our DFT code. HSE06 relaxed it at that spin, aiming at forces under 0.05 eV/Å. Each method was then made self-consistent at that one structure and spin, from HSE06's orbitals. The contact term includes VASP's perturbative term for the core's polarisation at O and Ti, which VASP finds with a GGA's potential in every method. It leaves out the frozen core's polarisation at Y. The calculation is scalar-relativistic, with no spin–orbit coupling, and so has no g shift and no orbital term. It has no vibrations either. Nuclear spins, moments and abundances are from EasySpin's table, after Stone (IAEA INDC(NDS)-0658 and 0650).", "lab_check": "For nuclei other than transition-metal guests' own, the method passed its check against 73 measured couplings of 45 centres: HSE06's median error in a coupling's size was 7%, with 65 within 30%. DD-PBE0's was 7%, r²SCAN's 10% and PBEsol's 19%. HSE06's median error in 16 measured quadrupole couplings' sizes was 8%, and 58 of 71 centres had the point group of their source's model. Signs weren't checked, and many of the measured values were read from abstracts or from others' tables. Another 8 measured centres have no finished calculation.", "known_error": "In tests in HSE06 on a few centres, the largest coupling of the atom with the most spin changed by up to 7% in a cell twice as large (5 centres, in SiC, AlN, Si₃N₄ and HfO₂), by up to 3% with a higher cutoff and finer grids (9 centres), and by under 1% when relaxed further (10). In the first two of those tests, weaker couplings changed by up to 11% and 6%. All of those were at the Γ point. For five more centres in smaller cells of InGaZnO₄, In₂O₃ and ZnO, three of them at a mean-value point, the higher cutoff and finer grids changed none by over 4%. In narrower gaps the spin reaches further, and the errors are larger: for Se⁺ in Si, in PBEsol, 512 sites on a mesh changed the nearest Si's coupling by about 20%, and a weaker one by over a factor of two. Each PAW file was tested on a few small radicals or free ions, against all-electron X2C in PySCF in the same functional, with the coupling's operator by our own code. Each isotope below has VASP's error in a for the worst test with s-like spin, and for the worst with pure p or d spin, whose a comes from polarisation alone, where there was such a test. Those errors are percentages of the all-electron HSE06 value, and a positive one lies on the side away from zero. With p or d spin, much of r²SCAN's and PBEsol's difference from HSE06 in a is this error in the core's treatment, so b and the atoms' spins compare the functionals more fairly. The field gradients weren't tested in that way. Quadrupole couplings of B, Zn, Ga, Ge and In may be somewhat off. Searching 61 defects again, with three times the random moves, found a lower state at 7 of their 183 stable charges (4%).", "definitions": "Couplings are for H = S·A·I, with the state's whole spin S, and include the sign of the isotope's magnetic moment. The isotropic part a is the contact term. The axial part b is half of the dipolar principal value of largest size, so an axial tensor has a + 2b along its axis and a − b across it. At g = 2, 28.0 MHz splits a line by 1 mT. Vzz is the electric field gradient's principal value of largest size, and η is |Vxx − Vyy|/|Vzz|. In the methods other than HSE06, b and Vzz are from the principal values whose axes lie nearest to HSE06's. An atom's spin is the net spin, in electrons, of all the space that is nearer to it than to any other atom, so a vacancy's is shared among its neighbours. The parts by angular momentum are those within its PAW sphere, which misses much of a diffuse orbital and can take in some of a neighbour's. Places are in Å from the defect's middle. They and the axes are in the Cartesian frame of the primitive cell below. A small v is a vacancy.", "structure_in_HSE06": {"in_words": "One Y lies on a 6-fold site of Ti, with 6 O at 2.10 to 2.28 Å. One Y lies on a 6-fold site of Ti, with 6 O at 2.09 to 2.37 Å. Those two atoms are 3.93 Å apart.", "atoms_as_element_x_y_z_spin": ["Y 1.97 0.00 -0.02 0.00", "Y -1.97 0.00 0.02 0.00", "O 0.00 -0.03 0.73 0.00", "O 3.99 -0.04 0.55 0.00", "O -4.01 -0.03 0.57 0.00", "O -1.88 -2.04 -0.60 0.00", "O 1.88 -2.04 -0.62 0.00", "O -1.85 2.04 -0.60 0.00", "O 1.86 2.05 -0.61 0.00", "O 1.85 -0.01 -2.26 0.00", "O -1.86 -0.01 -2.22 0.00", "O 2.03 0.00 2.26 0.00", "O -2.00 -0.01 2.39 0.90"]}, "spin_on_all_atoms_by_element": {"HSE06": {"O": 1.04, "Ti": -0.04, "Y": 0.0}, "DD-PBE0": {"O": 1.04, "Ti": -0.04, "Y": 0.0}, "r²SCAN": {"O": 1.05, "Ti": -0.05, "Y": 0.0}, "PBEsol": {"O": 1.04, "Ti": -0.04, "Y": 0.0}}, "isotopes": {"⁸⁹Y": {"I": "1/2", "γ/2π_MHz/T": -2.095, "natural_abundance_percent": 100.0, "tests_on_radicals": {"with pure d spin": "none", "with s-like spin": {"all_electron_a_in_HSE06_MHz": -782, "VASP's_error_percent": {"HSE06": 3, "r²SCAN": 4, "PBEsol": 3}}, "VASP's_error_in_b_in_HSE06_percent": 8}}, "¹⁷O": {"I": "5/2", "γ/2π_MHz/T": -5.774, "Q_barn": -0.0256, "natural_abundance_percent": 0.038, "tests_on_radicals": {"with s-like spin": {"all_electron_a_in_HSE06_MHz": -275, "VASP's_error_percent": {"HSE06": 3, "r²SCAN": 15, "PBEsol": 6}}, "with pure p spin": {"all_electron_a_in_HSE06_MHz": -58.8, "VASP's_error_percent": {"HSE06": 5, "r²SCAN": 69, "PBEsol": 19}}, "VASP's_error_in_b_in_HSE06_percent": 2}}, "⁴⁷Ti": {"I": "5/2", "γ/2π_MHz/T": -2.404, "Q_barn": 0.302, "natural_abundance_percent": 7.44, "tests_on_radicals": {"with pure d spin": {"all_electron_a_in_HSE06_MHz": 54.8, "VASP's_error_percent": {"HSE06": 21, "r²SCAN": -7}}, "with s-like spin": {"all_electron_a_in_HSE06_MHz": -40.1, "VASP's_error_percent": {"HSE06": -18, "r²SCAN": 28, "PBEsol": -20}}, "VASP's_error_in_b_in_HSE06_percent": 6}}}, "about_the_shells": "No symmetry was imposed on the runs. The approximate point group has those of the crystal's operations that keep the nearby atoms within 0.07 Å (0.2 Å in a flexible network, if its bonds match), and the main spins and their couplings within 15%, in HSE06 or on a mesh if one was run. Spins and tensors are averaged over it, since the supercell and its k-point often have less symmetry than the defect. Where they split like nuclei by more than that, the group found is too low. A shell is the nuclei of one element that lie about as far from the defect's middle and whose principal values match within about 5% of the largest, by symmetry or by chance. Its values are their mean, and its place, neighbours and axis are those of one of them. Only the defect's own atoms, those with the most spin and the most strongly coupled are given, and none that lies nearly as close to the defect's image in the next cell. The values are for one frozen structure, whose spin can be gathered on fewer atoms than ESR finds. A real centre that hops or tunnels between like distortions shows their average, and one on another of the host's sites may differ.", "approximate_point_group": "C1", "shells": [{"nucleus": "⁸⁹Y", "count": 1, "role": "the defect's own", "place_Å": "-1.97 0.00 0.02", "from_the_nearest_atom_with_the_most_spin_Å": 2.37, "neighbours": "6 O at 2.09 to 2.37 Å", "spin_on_each_atom": {"HSE06": -0.002, "DD-PBE0": -0.001, "r²SCAN": -0.002, "PBEsol": -0.001}, "spin_in_its_sphere_in_HSE06": {"s": -0.001, "p": -0.002, "d": -0.003}, "isotropic_a_MHz": {"HSE06": 4.12, "DD-PBE0": 3.88, "r²SCAN": 4.42, "PBEsol": 3.69}, "axial_b_MHz": {"HSE06": -0.4, "DD-PBE0": -0.38, "r²SCAN": -0.41, "PBEsol": -0.35}, "principal_values_in_HSE06_MHz": [4.74, 4.29, 3.32], "axis_of_b_in_HSE06": "0.00 1.00 0.01"}, {"nucleus": "⁸⁹Y", "count": 1, "role": "the defect's own", "place_Å": "1.97 0.00 -0.02", "from_the_nearest_atom_with_the_most_spin_Å": 4.64, "neighbours": "6 O at 2.10 to 2.28 Å", "spin_on_each_atom": {"HSE06": 0.0, "DD-PBE0": 0.0, "r²SCAN": 0.0, "PBEsol": 0.0}, "isotropic_a_MHz": {"HSE06": 0.26, "DD-PBE0": 0.26, "r²SCAN": 0.29, "PBEsol": 0.29}, "axial_b_MHz": {"HSE06": -0.02, "DD-PBE0": -0.02, "r²SCAN": -0.02, "PBEsol": -0.02}, "principal_values_in_HSE06_MHz": [0.29, 0.28, 0.22]}, {"nucleus": "¹⁷O", "count": 1, "role": "the one with the most spin in HSE06", "place_Å": "-2.00 -0.01 2.39", "neighbours": "2 Ti at 2.05 to 2.25 Å and 1 Y at 2.37 Å", "spin_on_each_atom": {"HSE06": 0.903, "DD-PBE0": 0.874, "r²SCAN": 0.858, "PBEsol": 0.747}, "spin_in_its_sphere_in_HSE06": {"s": 0.013, "p": 0.713}, "isotropic_a_MHz": {"HSE06": -47.5, "DD-PBE0": -40.6, "r²SCAN": -98.3, "PBEsol": -26.9}, "core's_part_of_a_in_HSE06_MHz": 113, "axial_b_MHz": {"HSE06": -131, "DD-PBE0": -128, "r²SCAN": -126, "PBEsol": -107}, "principal_values_in_HSE06_MHz": [-310, 84.8, 82.3], "axis_of_b_in_HSE06": "-0.01 1.00 0.01", "quadrupole_coupling_eQVzz/h_MHz": {"HSE06": -14.9, "DD-PBE0": -14.4, "r²SCAN": -14.1, "PBEsol": -11.7}, "η_in_HSE06": 0.29}, {"nucleus": "¹⁷O", "count": 1, "place_Å": "-3.76 1.85 2.76", "from_the_nearest_atom_with_the_most_spin_Å": 2.59, "neighbours": "3 Ti at 1.91 to 2.01 Å", "spin_on_each_atom": {"HSE06": 0.048, "DD-PBE0": 0.056, "r²SCAN": 0.061, "PBEsol": 0.084}, "spin_in_its_sphere_in_HSE06": {"s": 0.002, "p": 0.043}, "isotropic_a_MHz": {"HSE06": -13.7, "DD-PBE0": -12.9, "r²SCAN": -16.5, "PBEsol": -11.0}, "core's_part_of_a_in_HSE06_MHz": 7.04, "axial_b_MHz": {"HSE06": -8.49, "DD-PBE0": -9.67, "r²SCAN": -10.4, "PBEsol": -13.3}, "principal_values_in_HSE06_MHz": [-30.7, -5.26, -5.17], "axis_of_b_in_HSE06": "0.86 -0.47 -0.20", "quadrupole_coupling_eQVzz/h_MHz": {"HSE06": 1.27, "DD-PBE0": 1.24, "r²SCAN": 1.17, "PBEsol": 1.27}, "η_in_HSE06": 0.85}, {"nucleus": "¹⁷O", "count": 1, "place_Å": "-3.76 -1.88 2.79", "from_the_nearest_atom_with_the_most_spin_Å": 2.6, "neighbours": "3 Ti at 1.91 to 1.99 Å", "spin_on_each_atom": {"HSE06": 0.045, "DD-PBE0": 0.052, "r²SCAN": 0.056, "PBEsol": 0.077}, "spin_in_its_sphere_in_HSE06": {"s": 0.002, "p": 0.04}, "isotropic_a_MHz": {"HSE06": -12.9, "DD-PBE0": -12.2, "r²SCAN": -15.6, "PBEsol": -10.4}, "core's_part_of_a_in_HSE06_MHz": 6.54, "axial_b_MHz": {"HSE06": -7.94, "DD-PBE0": -9.0, "r²SCAN": -9.68, "PBEsol": -12.2}, "principal_values_in_HSE06_MHz": [-28.8, -5.06, -4.96], "axis_of_b_in_HSE06": "0.85 0.48 -0.22", "quadrupole_coupling_eQVzz/h_MHz": {"HSE06": 1.17, "DD-PBE0": 1.14, "r²SCAN": 1.07, "PBEsol": 1.2}, "η_in_HSE06": 1.0}, {"nucleus": "¹⁷O", "count": 2, "place_Å": "-0.03 1.88 2.81", "from_the_nearest_atom_with_the_most_spin_Å": 2.76, "neighbours": "3 Ti at 1.93 to 1.97 Å", "spin_on_each_atom": {"HSE06": 0.021, "DD-PBE0": 0.024, "r²SCAN": 0.027, "PBEsol": 0.039}, "spin_in_its_sphere_in_HSE06": {"s": 0.001, "p": 0.018}, "isotropic_a_MHz": {"HSE06": -5.8, "DD-PBE0": -5.55, "r²SCAN": -7.31, "PBEsol": -4.93}, "core's_part_of_a_in_HSE06_MHz": 3.02, "axial_b_MHz": {"HSE06": -3.86, "DD-PBE0": -4.4, "r²SCAN": -4.9, "PBEsol": -6.4}, "principal_values_in_HSE06_MHz": [-13.5, -2.0, -1.89], "axis_of_b_in_HSE06": "0.87 0.46 0.17", "quadrupole_coupling_eQVzz/h_MHz": {"HSE06": -1.19, "DD-PBE0": -1.1, "r²SCAN": -0.96, "PBEsol": -0.9}, "η_in_HSE06": 0.6}, {"nucleus": "⁴⁷Ti", "count": 1, "place_Å": "-4.05 -0.02 2.49", "from_the_nearest_atom_with_the_most_spin_Å": 2.05, "neighbours": "6 O at 1.84 to 2.05 Å", "spin_on_each_atom": {"HSE06": -0.026, "DD-PBE0": -0.026, "r²SCAN": -0.028, "PBEsol": -0.026}, "spin_in_its_sphere_in_HSE06": {"s": -0.001, "p": -0.003, "d": -0.026}, "isotropic_a_MHz": {"HSE06": 3.53, "DD-PBE0": 3.25, "r²SCAN": 5.18, "PBEsol": 2.98}, "core's_part_of_a_in_HSE06_MHz": -1.36, "axial_b_MHz": {"HSE06": -0.2, "DD-PBE0": -0.19, "r²SCAN": -0.23, "PBEsol": -0.12}, "principal_values_in_HSE06_MHz": [3.88, 3.58, 3.12], "axis_of_b_in_HSE06": "0.03 0.00 1.00", "quadrupole_coupling_eQVzz/h_MHz": {"HSE06": 26.1, "DD-PBE0": 25.7, "r²SCAN": 25.5, "PBEsol": 23.8}, "η_in_HSE06": 0.74}, {"nucleus": "⁴⁷Ti", "count": 1, "place_Å": "0.24 -0.01 2.52", "from_the_nearest_atom_with_the_most_spin_Å": 2.25, "neighbours": "6 O at 1.80 to 2.25 Å", "spin_on_each_atom": {"HSE06": -0.011, "DD-PBE0": -0.011, "r²SCAN": -0.011, "PBEsol": -0.011}, "spin_in_its_sphere_in_HSE06": {"s": -0.001, "p": -0.002, "d": -0.009}, "isotropic_a_MHz": {"HSE06": 1.87, "DD-PBE0": 1.76, "r²SCAN": 2.47, "PBEsol": 1.73}, "core's_part_of_a_in_HSE06_MHz": -0.48, "axial_b_MHz": {"HSE06": -0.08, "DD-PBE0": -0.07, "r²SCAN": -0.11, "PBEsol": -0.06}, "principal_values_in_HSE06_MHz": [1.98, 1.91, 1.71], "axis_of_b_in_HSE06": "0.27 0.00 0.96", "quadrupole_coupling_eQVzz/h_MHz": {"HSE06": -35.9, "DD-PBE0": -35.4, "r²SCAN": -35.0, "PBEsol": -33.7}, "η_in_HSE06": 0.88}], "agreement_between_methods": {"about": "Each is against HSE06. The overlap is 1 − Σ|s − s′|/Σ(|s| + |s′|) over all atoms, and is 1 where their spins are the same. The counts and the mean are over the shells above that have a principal value of 5 MHz or more in HSE06, and the mean is of the changes' sizes, in the principal value whose axis lies nearest to that of HSE06's largest.", "DD-PBE0": {"overlap_of_the_atoms'_spins": 0.97, "shells_with_the_same_sign_of_a": "4 of 4", "same_strongest_shell": true, "mean_change_in_the_largest_principal_value_percent": 5}, "r²SCAN": {"overlap_of_the_atoms'_spins": 0.95, "shells_with_the_same_sign_of_a": "4 of 4", "same_strongest_shell": true, "mean_change_in_the_largest_principal_value_percent": 21}, "PBEsol": {"overlap_of_the_atoms'_spins": 0.85, "shells_with_the_same_sign_of_a": "4 of 4", "same_strongest_shell": true, "mean_change_in_the_largest_principal_value_percent": 24}}, "host_crystal": {"space_group": "I4_1/amd", "primitive_cell_Å": ["-3.7775 0.0000 0.0000", "0.0000 -3.7775 0.0000", "1.8888 1.8888 4.7904"], "supercell_matrix": [[2, -1, 2], [1, -2, -2], [4, 1, 1]], "nearest_image_Å": 12.8}, "run_times": ["a rough start in PBEsol or PBEsol+U, an HSE06 relaxation, and the couplings in HSE06 and then in the three other methods, in VASP (162 atoms): 10,229 s on 16 vCPUs (AMD EPYC)."]}